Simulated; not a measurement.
{"material": "amorphous Fe₅₉B₃₅Ga₆", "nominal_atomic_percent": {"B": 35.0, "Fe": 59.0, "Ga": 6.0}, "how_its_cells_were_made": "The learned potential PET-OMat-S 1.0 cooled 4 melts of about 100 atoms (starting temperature 2300 to 2400 K) at 63 to 67 K/ps, with its pressure corrected to DFT's, to 45% of their starting temperature, and then to 300 K in a few ps. VASP, in r²SCAN at one k-point, with collinear spin from a ferromagnetic start, then relaxed each glass's atoms and volume at 0 K. So fast a quench leaves more disorder than a real glass has, and the composition may really crystallise or unmix.", "cell": "Number 2 of 4. One cell's values scatter about the glass's.", "atoms_in_the_cell": {"B": 36, "Fe": 60, "Ga": 6}, "structure": {"method": "A learned potential's quench, relaxed in r²SCAN by VASP.", "cubic_cell_side_angstrom": 9.963, "positions_angstrom": {"B": [[2.64, 9.14, 2.3], [6.19, 3.61, 7.81], [7.48, 1.9, 5.29], [1.03, 1.78, 4.7], [9.44, 7.09, 6.17], [8.71, 0.19, 7.67], [2.02, 8.53, 5.02], [2.02, 0.73, 1.72], [7.37, 2.93, 3.74], [5.63, 5.08, 8.54], [8.26, 8.17, 5.47], [0.56, 7.4, 7.47], [7.95, 6.89, 9.31], [9.72, 5.66, 5.27], [1.53, 0.56, 7.45], [7.08, 6.09, 3.62], [6.77, 1.46, 9.8], [1.87, 6.51, 8.04], [7.08, 8.38, 9.27], [3.45, 5.95, 2.43], [8.38, 2.24, 0.09], [3.95, 4.64, 4.96], [4.28, 1.26, 5.3], [5.56, 2.04, 8.69], [5.81, 9.13, 2.93], [0.23, 5.0, 0.81], [0.88, 3.44, 0.89], [3.94, 1.59, 9.43], [0.93, 5.69, 3.94], [8.99, 0.03, 1.99], [5.68, 2.37, 2.88], [8.29, 6.95, 2.77], [2.73, 5.5, 4.06], [6.83, 4.65, 4.44], [5.43, 0.74, 2.31], [9.59, 3.24, 7.3]], "Fe": [[0.14, 5.22, 7.27], [0.21, 9.11, 6.15], [3.87, 9.17, 4.05], [3.86, 3.85, 2.91], [7.42, 1.55, 1.88], [4.87, 9.41, 6.31], [6.05, 0.76, 4.25], [2.2, 7.39, 3.23], [7.54, 9.96, 5.99], [7.71, 5.23, 8.08], [6.48, 0.03, 8.14], [0.07, 1.55, 8.69], [3.89, 6.31, 8.57], [6.37, 7.33, 2.23], [8.89, 3.46, 1.79], [3.88, 0.19, 1.11], [3.66, 1.11, 7.51], [2.9, 2.88, 5.21], [8.45, 8.07, 7.72], [1.0, 9.95, 3.54], [1.39, 2.53, 2.89], [1.72, 2.73, 7.47], [5.81, 1.94, 6.57], [4.98, 5.94, 3.77], [2.49, 8.54, 7.25], [0.17, 6.57, 2.06], [9.93, 6.47, 9.35], [8.37, 0.17, 9.78], [5.14, 2.32, 0.92], [7.81, 2.18, 7.95], [8.07, 3.73, 5.87], [3.61, 1.47, 3.22], [9.68, 1.49, 6.22], [7.67, 6.15, 5.72], [8.98, 1.52, 3.81], [6.02, 6.63, 9.89], [0.74, 8.86, 1.41], [6.8, 3.72, 9.88], [1.51, 6.67, 5.73], [6.16, 7.97, 4.74], [7.99, 9.08, 3.47], [0.58, 3.74, 5.25], [1.73, 4.79, 2.26], [1.94, 4.7, 9.29], [6.44, 4.28, 2.34], [0.17, 1.44, 1.16], [2.7, 2.59, 0.8], [9.88, 7.68, 4.14], [6.16, 9.41, 0.82], [4.19, 7.72, 1.58], [9.46, 3.81, 9.29], [2.33, 0.53, 5.61], [3.87, 7.04, 5.71], [2.18, 0.54, 9.46], [5.42, 3.2, 4.67], [8.13, 5.62, 0.97], [8.83, 4.95, 3.61], [8.36, 8.12, 1.04], [5.49, 4.99, 6.38], [4.12, 3.55, 8.57]], "Ga": [[4.4, 4.87, 0.71], [2.79, 4.82, 6.83], [2.18, 6.92, 0.52], [4.29, 8.78, 9.04], [0.44, 8.97, 8.97], [6.02, 7.36, 7.28]]}}, "density": {"method": "The volume that VASP's r²SCAN gave after the learned potential's quench.", "known_error": "Against 31 measured amorphous metals it was 3% high on average, and its root-mean-square error in a change was 9%.", "g_per_cm3": 6.98}}